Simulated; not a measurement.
{"formula": "RhAuAl2", "space_group": "Cm", "property": "Bader charges", "method": {"name": "r²SCAN, with Bader's analysis of the density", "program": "our DFT code", "known_error": "In our tests on over 100 crystals, our DFT code's and VASP's mean charges of an element differed by 0.01 e in the median, and by about 0.3 e at most, in perchlorates, where our DFT code's match a calculation with all the electrons."}, "notes": ["A Bader charge is not an oxidation state: in a salt it's usually smaller, and in an alloy it also counts how the atoms share the space.", "Our own script averages the atoms' charges, and gives any maximum of the density on a bond between two like atoms of a non-metal or metalloid to those atoms.", "Electrons between the atoms, as in an electride, count as an atom's unless the density has a maximum there.", "The values leave out spin–orbit coupling."], "values": {"mean_charges_e": {"Rh": -1.93, "Au": -1.92, "Al": 1.92}, "mean_basin_volumes_Å3": {"Rh": 22.7, "Au": 24.0, "Al": 6.2}}, "structure": {"cell": {"a": 9.095, "b": 3.163, "c": 4.287, "beta": 106.82}, "sites": [["Rh", "2a", 0, 0, 0], ["Au", "2a", 0.2349, 0, 0.6211], ["Al", "2a", 0.4912, 0, 0.4751], ["Al", "2a", 0.7311, 0, 0.1155]], "relaxed_in": "r²SCAN", "starting_structure": "a calculated one from the Alexandria database"}, "ground_state": {"method": "r²SCAN", "program": "our DFT code", "energy_above_hull_meV_per_atom": 91, "magnetic_order": "none"}, "run_times": {"this_property": ["Our DFT code, r²SCAN single point with Bader charges (4 atoms, 3,920 k-points): 24 s on 16 vCPUs (Intel Xeon)."]}}